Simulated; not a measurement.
{"formula": "La4N2Te2S", "space_group": "C2/m", "property": "Seebeck coefficient against doping and temperature", "of": {"carriers": "electrons"}, "method": {"name": "Boltzmann equation at a constant relaxation time, on r²SCAN's bands with spin–orbit coupling and without rVV10", "program": "Our DFT code and BoltzTraP2 26.3.1", "known_error": "In our tests on 18 doped crystals with gaps under 1 eV in r²SCAN, it missed 76 measured coefficients by 24 μV/K in the median, and nine in ten by under 100."}, "notes": ["BoltzTraP2 interpolated the bands from 306 k-points that symmetry leaves distinct, and misses further points near the edges by about 1 meV.", "Each mass is that of one parabolic band with as many electrons and the same conductivity or Seebeck coefficient. Those are of the electrons alone, and count the undoped crystal's own among them.", "While one sign of carrier conducts, the coefficient depends on how the relaxation time changes with energy, and not on its length. The second set of values has scattering in proportion to the density of states, which in doped crystals missed measurements by more, nearly always falling short, and sometimes had the wrong sign.", "The highest power factor is sought among the dopings of 10¹⁷ to 10²¹ per cm³ that give the coefficient the carriers' own sign, and leave the Fermi level within 0.5 eV of the gap.", "Doping only moves the Fermi level in the static crystal's bands, which is crude at 10²¹ per cm³. Phonon drag and polarons are left out, and whether the crystal can be so doped or so heated isn't calculated.", "The remaining notes are on the crystal's structure and ground state.", "Without spin–orbit coupling, a narrow gap in r²SCAN+rVV10 of a compound of Sb, Te, Hg or Tl can be too wide as well as too narrow."], "caution": "Some of these results are doubtful; see the notes after them.", "values": {"net_doping_per_cm3": [1e+18, 1e+19, 1e+20, 1e+21], "seebeck_coefficient_microvolt_per_K": {"300 K": [-541, -344, -157, -29], "600 K": [-610, -417, -222, -56], "900 K": [-198, -435, -259, -77]}, "seebeck_coefficient_with_scattering_by_density_of_states_microvolt_per_K": {"300 K": [-480, -288, -127, -18], "600 K": [-568, -380, -190, -53], "900 K": [-112, -402, -235, -83]}, "seebeck_coefficient_by_axis_microvolt_per_K": {"best conducting": {"300 K": [-548, -351, -162, -37], "600 K": [-623, -426, -231, -66], "900 K": [-492, -462, -271, -87]}, "second": {"300 K": [-526, -330, -144, 19], "600 K": [-584, -391, -193, 14], "900 K": [350, -394, -216, 2]}, "third": {"300 K": [-502, -306, -124, -7], "600 K": [-453, -378, -186, -14], "900 K": [55, -20, -214, -29]}}, "conductivity_over_relaxation_time_1e18_per_ohm_m_s": {"300 K": [0.035, 0.35, 3.4, 24], "600 K": [0.032, 0.32, 3.1, 23], "900 K": [0.078, 0.29, 2.8, 22]}, "conductivity_over_relaxation_time_by_axis_1e18_per_ohm_m_s": {"best conducting": {"300 K": [0.074, 0.74, 7.4, 62], "600 K": [0.071, 0.71, 7.0, 60], "900 K": [0.14, 0.68, 6.6, 58]}, "second": {"300 K": [0.028, 0.28, 2.5, 9.3], "600 K": [0.022, 0.22, 2.0, 8.1], "900 K": [0.053, 0.17, 1.6, 6.9]}, "third": {"300 K": [0.0035, 0.034, 0.27, 1.1], "600 K": [0.0025, 0.023, 0.2, 0.93], "900 K": [0.044, 0.026, 0.16, 0.81]}}, "undoped_seebeck_coefficient_microvolt_per_K": {"600 K": 32, "900 K": -2}, "undoped_seebeck_coefficient_with_scattering_by_density_of_states_microvolt_per_K": {"600 K": 237, "900 K": 70}, "undoped_seebeck_coefficient_by_axis_microvolt_per_K": {"best conducting": {"600 K": -633, "900 K": -412}, "second": {"600 K": 768, "900 K": 559}, "third": {"600 K": 40, "900 K": 40}}, "undoped_conductivity_over_relaxation_time_1e18_per_ohm_m_s": {"600 K": 0.0035, "900 K": 0.073}, "undoped_conductivity_over_relaxation_time_by_axis_1e18_per_ohm_m_s": {"best conducting": {"600 K": 0.0042, "900 K": 0.1}, "second": {"600 K": 0.0038, "900 K": 0.072}, "third": {"600 K": 0.0023, "900 K": 0.043}}, "undoped_carriers_of_each_sign_per_cm3": {"600 K": 5.1e+16, "900 K": 1.3e+18}, "fermi_level_above_the_conduction_band_bottom_eV": {"300 K": [-0.09, -0.03, 0.04, 0.25], "600 K": [-0.25, -0.13, 0.0, 0.24], "900 K": [-0.37, -0.24, -0.05, 0.24]}, "conductivity_mass_in_electron_masses": {"300 K": [0.8, 0.8, 0.83, 1.2], "600 K": [0.89, 0.89, 0.92, 1.2], "900 K": [0.99, 0.99, 1.0, 1.3]}, "seebeck_mass_in_electron_masses": {"300 K": [1.4, 1.4, 1.4, 0.98], "600 K": [1.3, 1.3, 1.2, 0.94], "900 K": [1.2, 1.2, 1.1, 0.89]}, "highest_power_factor_over_relaxation_time_1e10_W_per_m_K2_s": {"300 K": 8.4, "600 K": 16, "900 K": 22}, "doping_at_that_power_factor_per_cm3": {"300 K": 1e+20, "600 K": 2e+20, "900 K": 3e+20}, "seebeck_coefficient_at_that_power_factor_microvolt_per_K": {"300 K": -160, "600 K": -168, "900 K": -176}, "gap_of_these_bands_eV": 0.77}, "structure": {"cell": {"a": 15.764, "b": 4.182, "c": 7.666, "beta": 109.65}, "sites": [["La", "4i", 0.21, 0, 0.1558], ["La", "4i", 0.4636, 0, 0.2346], ["N", "4i", 0.3281, 0, 0.0208], ["Te", "4i", 0.1319, 0, 0.5364], ["S", "2a", 0, 0, 0]], "relaxed_in": "r²SCAN+rVV10", "starting_structure": "a calculated one from the Alexandria database"}, "ground_state": {"method": "r²SCAN+rVV10", "program": "our DFT code", "energy_above_hull_meV_per_atom": 0, "magnetic_order": "none"}, "repeats": [{"of": "Boltzmann transport at a constant relaxation time", "report": ["It rests on VASP's bands in r²SCAN, with spin–orbit coupling. Only the bands were repeated. Any amount by which they were moved apart is set by the first code's gaps, and is unchecked. The interpolation, the sums and what is assumed of the scattering are the same for both codes.", "The bands then have a gap of 0.77 eV.", "At the same dopings, the Seebeck coefficients in μV/K are −539, −343, −156 and −30 at 300 K; −609, −416, −221 and −56 at 600 K; −201, −435, −259 and −77 at 900 K.", "Undoped, the coefficient is 32 at 600 K; −2 at 900 K.", "The doped conductivities over the relaxation time, in 10¹⁸/(Ω m s), are 0.035, 0.35, 3.4 and 24 at 300 K; 0.032, 0.32, 3.1 and 23 at 600 K; 0.078, 0.29, 2.8 and 22 at 900 K."], "run_times": {"this_calculation": ["BoltzTraP2, band interpolation and Boltzmann transport (9 atoms, 12 bands, 315 irreducible k-points): 5 s on 4 vCPUs (AMD EPYC).", "BoltzTraP2, band interpolation and search for valleys (9 atoms, 12 bands, 315 irreducible k-points): 4 s on 4 vCPUs (AMD EPYC)."]}}], "notes_on_the_results": {"notes": ["The undoped crystal's own electrons and holes change the coefficient by 10 μV/K or more up to 10¹⁹ per cm³ at 900 K, and the second set's often at heavier doping and lower temperature too. Those values hang on the gap, and on giving electrons and holes the same relaxation time. r²SCAN usually makes a gap too narrow. HSE06 gives these bands a gap of 1.10 eV.", "The bands have a gap of 0.77 eV, against a gap of 0.86 eV without spin–orbit coupling. r²SCAN puts empty f bands too low and filled ones too high, so these results would be unreliable if the narrow f bands of La lay near a band edge, which this calculation doesn't tell.", "Within 0.3 eV of their bottom, the conduction bands have minima at Γ (one valley).", "The undoped values hang on the gap, and the coefficient above all on the assumption that electrons and holes have the same relaxation time. At 900 K the two sets disagree even in its sign, so the bands alone don't settle it. At 600 K they hold only for a perfect crystal, since a real one's defects can outnumber so few carriers. At 300 K the gap is too wide for the sums to give them.", "The values without an axis are for grains of all orientations side by side. In so low a symmetry the axes are the conductivity's principal ones, which are found anew at each doping and temperature. It can conduct under 5% as well along the third as it does at best, so the coefficient there is of little use, and a few carriers of the other sign can set it."]}, "run_times": {"this_property": ["Our DFT code, r²SCAN single point, 2 runs (9 atoms): 10 s (48 k-points) and 23 s (160 k-points) on 4 vCPUs (AMD EPYC).", "Our DFT code, r²SCAN single point with band energies (9 atoms, 96 k-points, bands at 178 k-points): 17 s on 16 vCPUs (AMD EPYC).", "Our DFT code, r²SCAN single point with band energies, 2 runs (9 atoms, 96 k-points): 16 s (bands at 13 k-points) and 17 s (bands at 15 k-points) on 4 vCPUs (AMD EPYC).", "Our DFT code, r²SCAN+SOC single point with band energies, 3 runs (9 atoms, 80 k-points): from 22 s (bands at 50 k-points) to 41 s (bands at 135 k-points) on 16 vCPUs (AMD EPYC), summing to 1.7 min.", "BoltzTraP2, band interpolation and Boltzmann transport (9 atoms, 6 bands, 306 irreducible k-points): 3 s on 4 vCPUs (AMD EPYC).", "BoltzTraP2, band interpolation and search for valleys (9 atoms, 6 bands, 306 irreducible k-points): 2 s on 4 vCPUs (AMD EPYC).", "Together these used 37 vCPU-minutes."]}}